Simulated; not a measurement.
{"formula": "TaCrIr2", "space_group": "I4/mmm", "property": "Bader charges", "method": {"name": "r²SCAN, with Bader's analysis of the density", "program": "our DFT code", "known_error": "In our tests on over 100 crystals, our DFT code's and VASP's mean charges of an element differed by 0.01 e in the median, and by about 0.3 e at most, in perchlorates, where our DFT code's match a calculation with all the electrons."}, "notes": ["A Bader charge is not an oxidation state: in a salt it's usually smaller, and in an alloy it also counts how the atoms share the space.", "Our own script averages the atoms' charges, and gives any maximum of the density on a bond between two like atoms of a non-metal or metalloid to those atoms.", "Electrons between the atoms, as in an electride, count as an atom's unless the density has a maximum there.", "The values leave out spin–orbit coupling.", "The remaining notes are on the crystal's structure and ground state.", "r²SCAN puts the magnetic metals Cr, Fe and Co too low in energy beside many of their compounds, so one that has been made can seem unstable, most of all where that element is among its competing phases.", "r²SCAN can give a metal moments that are too large, or that the real one lacks, and can choose the wrong order."], "structure": {"cell": {"a": 4.022, "c": 7.385}, "sites": [["Ta", "2a", 0, 0, 0], ["Cr", "2b", 0, 0, 0.5], ["Ir", "4d", 0, 0.5, 0.25]], "relaxed_in": "r²SCAN", "starting_structure": "a calculated one from the Alexandria database"}, "values": {"mean_charges_e": {"Ta": 1.56, "Cr": 0.92, "Ir": -1.24}, "mean_basin_volumes_Å3": {"Ta": 12.2, "Cr": 9.9, "Ir": 18.8}}, "ground_state": {"method": "r²SCAN", "program": "our DFT code", "energy_above_hull_meV_per_atom": 40, "magnetic_order": "antiferromagnetic"}, "run_times": {"this_property": ["Our DFT code, r²SCAN single point with Bader charges (8 atoms, 720 k-points, spin-polarised): 48 s on 16 vCPUs (Intel Xeon)."]}}